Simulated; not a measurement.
{"step": "Zn(C2H5)Cl* → Zn(C2H5)* + Cl*", "face": "Ru(0001)", "about": "Part of a network of reactions for the thermal atomic layer deposition of Ru on itself. The slab was cut from the crystal at rev-vdW-DF2's lattice (a = 2.711, c = 4.276 Å), and is 6.4 Å thick, with its lowest 50% of atoms held. In rev-vdW-DF2's tests of this slab with Cl, CO and an adatom, a finer k-mesh than the energies' moved an energy of adsorption by up to 0.01 eV (0.5%), a wider cell (where the site was the same) by 0.01 eV (0.6%), and more held layers by 0.07 eV (3.3%), where the percentages are of those energies' mean size.", "method": "Plane-wave PAW DFT in our DFT code. rev-vdW-DF2 made the structures and vibrations, from starts that learned potentials proposed, and r²SCAN+rVV10, optB88-vdW and RPBE are single points on those structures. optB88-vdW is close kin to rev-vdW-DF2, so their agreement shows little, and RPBE has no dispersion, so it binds large fragments too weakly. A star marks what is adsorbed. Each fragment is alone in its cell on a clean face, where a film that grows is crowded and rough. Energies are electronic, with no zero-point energy unless they say so. The slab is Ru64, with its lowest 32 atoms held, in a cell of 1.02 nm² by 27.5 Å, with a dipole correction. Its k-mesh is 2×2 shifted for structures and 3×3 shifted for energies, which are extrapolated from a Gaussian smearing of 0.2 eV. Each energy had a search for lower electronic states. rev-vdW-DF2's also tested for a magnet, and the other methods have spin only where it found one. Wavenumbers are with the slab held still, so by the reduced mass the stretch of a bond to one of its atoms is too low, by up to about half where that atom is much the lighter. Reactants and products are each at their lowest found, and apart, from runs that aren't among those timed here. Free molecules and solids were relaxed in rev-vdW-DF2 too, in cells and meshes of their own, and each method has one cutoff for them and the slab. Atoms count as bonded within 1.22 times the sum of their covalent radii plus 0.1 Å, and hollows of different stacking aren't told apart.", "search": "The learned potential PET-MAD began 18 scans and 40 guesses with the bonds half made, and refined the lowest, which it also tried at 24 other places. Another learned potential climbed from 32 copies of the lowest tops. DFT tried 2 of the lowest paths, and a lower one may exist. Moves between sites and conformers are taken to be faster than the step. One calculator jumped between all these structures, which is the likely cause of any warning on its trajectory's energy.", "known_errors": ["Against 15 barriers of small molecules on Ru, Rh, Ir and NiAl, derived from measurements (three are those of functionals that match molecular beams, one of them RPBE), the mean absolute error was 0.41 eV (46% of the mean size) in rev-vdW-DF2, 0.50 (55%) in r²SCAN+rVV10, 0.35 (39%) in optB88-vdW and 0.16 (18%) in RPBE. On average rev-vdW-DF2 put the 7 from the gas 0.56 eV (77%) too low, the 5 splittings on the surface 0.29 eV (31%) too low and the 3 recombinations 0.28 eV (22%) too high. In rev-vdW-DF2, 29 differences between them of over 0.2 eV (0.87 on average) were 58% off, and 86% had the right sign. So rev-vdW-DF2 missed our pass mark (0.2 eV and 25%, with differences under 50% off and 85% right in sign). RPBE met it. Trends between faces are barely tested. No measured case had a halogen, a precursor or a large ligand, or was on Mo or a silicide.", "In all 26 whole reactions that were checked against tabulated enthalpies (of metal halides, carbonyls and RuO₄), all four methods put the way from the gaseous precursor to the film too far uphill, by a mean 1.6 to 1.9 eV a molecule (47% to 57% of the mean size). Their spread doesn't show this error, and how it's shared among the steps is unknown.", "A random 162 steps were searched again on PET-MAD alone, about three times as hard and from another seed. In rev-vdW-DF2 its top was over 0.1 eV lower (about 14% of a typical barrier) in 24, and that much higher in 11. Only 10 of the lower ones were converged saddles that lead to the products, and those were at most 0.5 eV lower.", "As a test of the program alone, VASP made r²SCAN+rVV10 single points on the same structures for 1099 steps of smaller fragments without spin. Its barriers differed from our DFT code's by a mean 0.004 eV (0.6% of their mean size), and by at most 0.03."], "outcome": "On the lowest proposed path DFT found no saddle, and its start relaxed straight to the products. The top is no stationary point: DFT relaxed it with its reacting coordinates held where PET-MAD's path was highest, and with springs on any other bond within the adsorbate that was about to part. Its distances from the slab were held too, as a first relaxation slid away from that point or was otherwise unsound.", "in_rev-vdW-DF2": {"apart": {"Zn(C2H5)*": "Zn to 3 Ru", "Cl*": "Cl to 3 Ru"}, "along_the_path": {"top": {"eV_against_the_top_on_the_structures_mesh": 0.0, "parting_Zn1–Cl9_Å": 2.09, "bonded": "no bond to the slab"}, "after": {"eV_against_the_top_on_the_structures_mesh": -2.08, "parting_Zn1–Cl9_Å": 4.2, "bonded": "Zn to 3 Ru; Cl to 3 Ru"}}, "at_the_top": {"bonds_to_the_slab_Å": "none, and the nearest contact is 2.56 Å", "own_bonds_Å": {"Zn1–C2": 1.93, "C2–H3": 1.1, "C2–H4": 1.1, "C2–C5": 1.53, "C5–H6": 1.11, "C5–H7": 1.11, "C5–H8": 1.1, "Zn1–Cl9": 2.09}, "bader_charge_e": -0.02, "bader_charges_e": {"Zn1": 0.83, "C2": -0.26, "H3": 0.0, "H4": 0.01, "C5": 0.03, "H6": -0.04, "H7": -0.02, "H8": 0.0, "Cl9": -0.56}, "work_function_eV": {"clean": 5.3, "with_it": 5.43}, "largest_move_of_a_slab_atom_Å": 0.01, "wavenumbers_cm-1": "22i 14i 10i 18 40 45 86 114 245 265 396 560 634 914 944 998 1166 1205 1328 1397 1402 1417 2823 2850 2944 2983 2996", "structure_Å": "Zn1 0.00 0.00 5.22; C2 -1.63 0.44 4.28; H3 -1.46 1.41 3.78; H4 -2.42 0.60 5.03; C5 -2.04 -0.63 3.27; H6 -1.25 -0.80 2.51; H7 -2.95 -0.34 2.72; H8 -2.24 -1.61 3.74; Cl9 1.78 -0.52 6.18"}}, "notes": ["Zn(C2H5)Cl* has no energy, as it relaxed to Zn(C2H5)* + Cl*.", "No barrier was sought between the gas and its adsorbed state."], "run_times": ["a search for a fragment's poses with the learned potential PET-MAD (73 atoms): 495 s on 16 vCPUs (AMD EPYC).", "a search for a step's saddles with the learned potential PET-MAD (73 atoms): 1,389 s on 16 vCPUs (AMD EPYC).", "rev-vdW-DF2 search for a saddle and its ends in our DFT code, with the learned potential PET-MAD choosing the steps (73 atoms): 3,956 s on 16 vCPUs (Intel Xeon).", "rev-vdW-DF2 relaxation of a slab in our DFT code (64 atoms): 29 s on 16 vCPUs (AMD EPYC).", "rev-vdW-DF2 single point on a slab in our DFT code, with a search for lower electronic states, 3 runs (64 to 73 atoms): 17 to 478 s each on 16 vCPUs (AMD EPYC, Intel Xeon).", "r²SCAN+rVV10 single point on a slab in our DFT code, with a search for lower electronic states, 2 runs (64 to 73 atoms): 123 to 195 s each on 16 vCPUs (AMD EPYC).", "optB88-vdW single point on a slab in our DFT code, with a search for lower electronic states, 2 runs (64 to 73 atoms): 38 to 45 s each on 16 vCPUs (AMD EPYC).", "RPBE single point on a slab in our DFT code, with a search for lower electronic states, 2 runs (64 to 73 atoms): 31 to 87 s each on 16 vCPUs (AMD EPYC, Intel Xeon).", "searches for saddles and their ends with a learned potential, and not DFT (73 atoms): 30 s on one shared H100.", "rev-vdW-DF2 relaxation of a held top in our DFT code, with the learned potential PET-MAD choosing the steps (73 atoms): 135 s on 16 vCPUs (Intel Xeon).", "rev-vdW-DF2 force constants of an adsorbate by finite differences in our DFT code, 2 runs (73 atoms): 934 to 1,252 s each on 16 vCPUs (Intel Xeon)."]}